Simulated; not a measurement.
{"formula": "BiNbO4", "space_group": "P-1", "property": "point defect", "of": {"defect": "interstitial O"}, "method": {"name": "HSE06 supercell at one k-point, with the atoms held where r²SCAN left them after a search in PBEsol, and corrected for its size", "program": "VASP 6.6.1, with our DFT code for the band gap and the permittivities, and pydefect 0.10.1 for the correction", "known_error": "This sort of defect wasn't checked systematically, but donors' levels deeper than 0.1 eV were 0.3 eV from measured ones on average, and anion vacancies' 0.5 eV."}, "notes": ["Charges from 0 to −2 were calculated, in a supercell of 72 atoms whose images lie 9.7 Å apart. There, at one mean-value k-point, away from Γ, VASP relaxed nine defect structures with PBEsol, and then, with r²SCAN, the best at each charge that the defect held. A relaxation stops, often at its first step in the second functional, once it is predicted to gain under 4 meV more in the first or 8 meV in the second, and that gain is counted. One that runs out of steps may have up to 50 meV left. The size correction (after Kumagai and Oba) uses a static permittivity of 23 to 68 by axis.", "Only its likeliest places were calculated, so a lower one may have been missed. Only the nearest neighbours are listed, so longer bonds may be left out.", "In such a compound of Bi and Nb, HSE06's gap may be too wide as well as too narrow, and the levels' depths err with it.", "The remaining notes are on the crystal's structure and ground state.", "A real form can lie above another if it is made at high pressure or temperature. DFT can also misrank two forms, as r²SCAN puts rutile above anatase, and hcp Co above bcc.", "With spin–orbit coupling a gap in r²SCAN is usually too narrow, so it needn't be nearer the real one than the gap without."], "caution": "Some of these results are doubtful; see the notes after them.", "values": {"host_band_gap_eV": 3.84, "stable_charges": [0, -2], "further_charges_may_be_stable": true, "transition_levels": [{"charges": "0/-2", "above_valence_band_eV": 1.38, "below_conduction_band_eV": 2.47}]}, "structure": {"cell": {"a": 5.543, "b": 7.651, "c": 7.973, "alpha": 77.79, "beta": 89.74, "gamma": 92.86}, "sites": [["Bi", "2i", 0.2169, 0.1667, 0.1264], ["Bi", "2i", 0.2651, 0.1219, 0.6282], ["Nb", "2i", 0.255, 0.6747, 0.1779], ["Nb", "2i", 0.2768, 0.6554, 0.6783], ["O", "2i", 0.0386, 0.8442, 0.6472], ["O", "2i", 0.0626, 0.4534, 0.7177], ["O", "2i", 0.0586, 0.894, 0.1765], ["O", "2i", 0.2011, 0.6704, 0.9515], ["O", "2i", 0.3434, 0.6808, 0.4472], ["O", "2i", 0.4209, 0.448, 0.2286], ["O", "2i", 0.4599, 0.1701, 0.8612], ["O", "2i", 0.4943, 0.104, 0.3219]], "relaxed_in": "r²SCAN", "starting_structure": "a measured one from the Crystallography Open Database"}, "ground_state": {"method": "r²SCAN", "program": "our DFT code", "energy_above_hull_meV_per_atom": 8, "magnetic_order": "none"}, "notes_on_the_results": {"notes": ["VASP then ran HSE06 on four of the defect's structures and on the perfect cell, with the atoms held. Those are the states that were stable in r²SCAN or might become so, and the hybrid hasn't tested any other charge. The valence-band top is the perfect cell's highest level, moved by r²SCAN's step from its k-point to the true top, and the gap of 3.8 eV is HSE06's by our DFT code. These values leave out spin–orbit coupling, which narrows the ground state's gap by 0.11 eV.", "As the Fermi level rises through the gap, the defect's charge goes from 0 to −2. (0/−2) lies 1.38 eV above the valence-band top and 2.47 eV below the conduction-band bottom. It takes more than one electron at once (negative U), and there the charge −1 lies 0.53 eV higher. No positive state was found to be stable in the gap.", "Counting from the valence-band top, the study from r²SCAN's energies, in the same gap, has (0/−2) at 1.25 eV.", "At a charge of −2, it has 2 Nb at 2.03 to 2.07 Å, 3 O at 2.28 to 2.39 Å and 1 Bi at 2.37 Å, and 2 O atoms have moved 0.6 to 0.8 Å away from it. At a charge of 0, it has 1 O at 1.48 Å, and one O atom has moved 0.7 Å away from it.", "At a charge of 0, HSE06 leaves a force of 1.0 eV/Å, net of any in the perfect cell, on an atom, so that state might gain up to some tenths of an eV by relaxing.", "No run was made at a positive charge, since the search stops where PBEsol shows no level of the defect's own for more holes, so such a state isn't ruled out.", "The remaining notes are on the crystal's structure and ground state.", "The crystal lies 8 meV per atom above another structure of this formula, a measured one (COD 1532718) in space group Pnna.", "Without spin–orbit coupling, a wide gap in r²SCAN of an oxide of Bi is typically within about 10% of the measured edge of absorption."]}, "run_times": {"this_property": ["Our DFT code, r²SCAN single point (24 atoms, 30 k-points): 16 s on 4 vCPUs (AMD EPYC).", "Our DFT code, HSE06 single point with band energies (24 atoms, 18 k-points, bands at 1 k-point): 85 s on 16 vCPUs (AMD EPYC).", "Our DFT code, r²SCAN single point with band energies (24 atoms, 64 k-points, bands at 4 k-points): 11 s on 16 vCPUs (AMD EPYC).", "Our DFT code, r²SCAN DFPT Γ-point phonons, permittivity and Born charges with their ground state (24 atoms, 30 k-points, further k-points of its own for the field's response): 92 s on 16 vCPUs (AMD EPYC).", "pydefect, finite-size charge corrections, 18 runs: 2 to 3 s each on 4 vCPUs, summing to 46 s.", "Its runs, timed or not, include those on the perfect crystal, and the semilocal search for the defect's structures."]}}